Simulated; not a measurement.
{"formula": "RbZnSbCl6", "space_group": "P312", "property": "band gap", "method": {"name": "HSE06, without phonons or spin–orbit coupling, but for the values that name the coupling", "program": "dft"}, "notes": ["HSE06's band edges were sought on its k-mesh, at points where the ground state's bands lie at or near their edges, and where its own levels pointed to a narrower gap. So a place that symmetry doesn't fix is usually taken from those bands, and is only rough.", "The change that spin–orbit coupling makes to the gap is from HSE06 made self-consistent with it.", "Coordinates of k are in the reciprocal axes of the conventional cell."], "structure": {"cell": {"a": 6.649, "c": 7.121}, "sites": [["Rb", "1a", 0, 0, 0], ["Zn", "1d", "1/3", "2/3", 0.5], ["Sb", "1f", "2/3", "1/3", 0.5], ["Cl", "6l", 0.0225, 0.3801, 0.2956]], "relaxed_in": "r²SCAN+rVV10", "starting_structure": "a calculated one from the Alexandria database"}, "values": {"band_gap_eV": 4.24, "gap_type": "indirect", "valence_top_at": "near k = (0.57, −0.29, 0.28)", "conduction_bottom_at": "A", "least_direct_gap_eV": 4.31, "least_direct_gap_at": "A", "band_gap_with_spin_orbit_eV": 4.02, "gap_type_with_spin_orbit": "direct, or nearly so", "least_direct_gap_with_spin_orbit_eV": 4.02}, "ground_state": {"method": "r²SCAN+rVV10", "program": "dft", "energy_above_hull_meV_per_atom": 58, "band_gap_eV": 3.67, "band_gap_with_spin_orbit_eV": 3.44, "magnetic_order": "none"}, "notes_on_the_results": {"on_the_method": {"known_error": "In our tests on ten ionic halides to which it gave 4 to 6 eV, HSE06 was 1.1 to 2.6 eV narrower than the measured band gap."}}, "run_times": {"this_property": ["HSE06 single point with band energies, 2 runs (9 atoms, 3×3×3 k-mesh): 14 s (bands at 6 k-points) and 30 s (bands at 4 k-points) on 16 vCPUs.", "HSE06+SOC single point with band energies (9 atoms, 3×3×3 k-mesh, bands at 4 k-points): 99 s on 16 vCPUs (AMD EPYC).", "Together these used 38 vCPU-minutes."]}}